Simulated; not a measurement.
{"film": "amorphous InGaZnO₄", "defect": "one added H", "method": "Plane-wave PAW DFT in VASP 6.6.1, with the potentials In_d, Ga_d_GW, Zn, O and H, at 450 eV, in a periodic amorphous cell of about 72 metal atoms, made self-consistent at the one k-point (¼, ¼, ¼). Each run begins with a rough one in PBEsol, which in a charged cell gives a BRMIX warning, as it starts from neutral atoms. Every run is a single point at a structure that r²SCAN relaxed in our DFT code, in a cell that a learned potential had quenched. A defect's structure is a minimum from a search about one site. It needn't be the lowest there, nor its charge the stable one. The cell has one defect for about 100 O, and a uniform background cancels any charge. Its O are matched to the perfect film's by the least movement, which also names any vacant site, and a distance from the defect is from the nearest of that site and its H. r²SCAN and LAK are meta-GGAs, and HSE06 is a screened hybrid. A quadrupole coupling, as NMR sees it, is C_Q = eQV_zz/h, where V_zz is the largest principal value in size of the electric field gradient at the nucleus, with the atoms at rest and no spin. η is that tensor's asymmetry, from 0 to 1, and near 1 the sign of C_Q means little. Q is 2.85783 for ²H, −25.58 for ¹⁷O, 772 for ¹¹⁵In, 107 for ⁷¹Ga and 122 for ⁶⁷Zn, in mb (Pyykkö, Mol. Phys. 116, 1328, 2018), the last good to 8%. The cores are frozen, so their polarisation is left out. The atoms described are any H, any hydroxyl's O, the nearest metal to any H on metal and, where electrons are trapped, the nearby metal or pair of metals whose spheres gain most s electrons in r²SCAN. Beside an H, those must also match the metals that hold the electrons in our DFT code. If that leaves no O or no metal, the most changed one is added, which is that within 4 Å whose 1s level the defect moves most, up or down. In, Ga and Zn count as bonded to O within 2.65, 2.35 and 2.5 Å, and to H within 2.45, 2.2 and 2.25, and H to O within 1.3.", "film's_making": "The film is modelled by 8 cubic, periodic and stoichiometric cells of 168 atoms, with no surface and no hydrogen of their own. A learned potential cooled each from a melt, at 10 K/ps from 1,900 to 700 K, at no pressure. r²SCAN relaxed the cells to zero pressure, though a cube keeps a shear stress of about 1 GPa, and aged them: it put a vacancy (neutral, and +2) or a proton at each O, or a hydride beside each metal atom, relaxed, undid that and relaxed again, and kept any form that was over 0.04 eV lower with no O–O or metal–metal bond. A wider search can still find lower ones. A sputtered or ALD film isn't made so, and its structure may differ.", "known_errors": "Against PySCF's r²SCAN with all electrons in 11 small molecules, the gradients at In, Ga and Zn were on average 10 to 12% too small with the usual potentials, and 2 to 4% with semicore ones, which free the next s and p shells. With either they were about 4% too small at O, and 3% too large at H. In four cells of amorphous InGaZnO₄, semicore potentials raised In's by 10%, Ga's by 9% and Zn's by 4%. No value here is corrected for that. In five defects' cells with the usual potentials, a cutoff of 600 eV or four k-points moved an element's in r²SCAN by under 1% on average. No larger cell was tried, and no second code has repeated a film.", "lab_check": "Against seven measured couplings of Zn, Ga and O in crystalline oxides and hydroxides, r²SCAN's median miss was 20%, which misses our bar of 15%, LAK's 20% and HSE06's 18%. r²SCAN's were 20 to 26% too small at three Ga, 43% at the one Zn, and up to 17% too large at three O. With semicore potentials, which we tried afterwards, its median miss was 18%. We found none at In or H, or in a film.", "series": "Quadrupole couplings: added H atoms in amorphous InGaZnO₄", "cell": {"name": "cell 7, site 114", "atoms_with_no_defect": "In24 Ga24 Zn24 O96", "side_Å": 12.85, "film's_density_g/cm³": 5.84}, "charge": "−1", "hydrogen_is": "a hydroxyl", "atoms_within_4_Å_of_the_defect_or_described_below,_by_their_numbers_in_this_cell,_xyz_in_Å": "H 168: 0.00 0.00 0.00; O 137: 0.01 0.27 0.95; O 160: 0.19 -1.04 -1.36; Zn 61: -0.92 -2.09 -0.06; Ga 41: 1.99 0.11 1.21; O 74: 1.98 1.24 -0.61; In 0: -1.68 1.66 1.00; Ga 30: 1.36 0.07 -2.30; O 142: -2.53 -1.12 -0.08; O 114: -2.15 1.35 -1.15; Ga 38: -2.66 -0.33 -1.78; O 87: 1.82 -1.43 2.33; In 22: 1.38 3.10 0.25; O 132: 3.34 -0.86 0.32; O 92: -0.06 2.98 1.78; O 96: 0.07 -3.33 1.02; O 86: 0.54 1.51 -3.16; In 2: 2.19 -2.71 0.64; O 83: 2.40 1.70 2.09; Zn 55: -1.18 2.54 -2.47; In 4: -0.21 -2.55 -2.90; Zn 49: 0.88 1.90 3.27; O 165: -0.38 3.85 -0.79; O 76: -2.49 1.09 2.88; Ga 47: -3.69 3.35 1.08", "about_this_form": ["A wider search in r²SCAN has since found a lower form at this site and charge.", "In r²SCAN this form's highest filled level lies over the conduction edge or within 0.3 eV of it, so in a larger cell the band may take its electrons.", "Its H is bonded as at charge +1, and metals nearby trap the two further electrons. Except in Ga-rich films with no In, such forms nearly always lie over their site's form at +1 in HSE06, even with the Fermi level at the conduction edge.", "The film doesn't go back once this defect is undone, so its changes include a lasting rearrangement."], "nuclei": [{"nucleus": "²H of atom 168", "is": "a hydroxyl's H", "neighbours_(and_how_many_O_each_metal_has)": "nearest O at 0.986 and 1.73 Å; its O has Ga at 2.01 Å (5 O), In at 2.18 Å (4 O)", "C_Q_MHz": {"r²SCAN": 0.226, "LAK": 0.224, "HSE06": 0.228}, "η": {"r²SCAN": 0.07, "LAK": 0.08, "HSE06": 0.07}}, {"nucleus": "¹⁷O of atom 137", "is": "a hydroxyl's O", "neighbours_(and_how_many_O_each_metal_has)": "Ga at 2.01 Å (5 O), In at 2.18 Å (4 O); H at 0.986 Å", "from_the_defect_Å": 0.99, "in_the_perfect_film": "Zn at 2.02 Å (4 O), In at 2.09 Å (5 O), In at 2.18 Å (6 O), Ga at 2.27 Å (5 O)", "moved_from_there_Å": 1.08, "in_the_perfect_film_in_r²SCAN": {"C_Q_MHz": 2.83, "η": 0.58}, "C_Q_MHz": {"r²SCAN": 6.4, "LAK": 6.31, "HSE06": 6.52}, "η": {"r²SCAN": 0.45, "LAK": 0.56, "HSE06": 0.42}}, {"nucleus": "¹¹⁵In of atom 0", "is": "a metal with a share of the trapped electrons", "neighbours": "O at 2.13, 2.18, 2.22 and 2.23 Å; nearest metal Ga at 2.63 Å", "from_the_defect_Å": 2.56, "in_the_perfect_film": "O at 2.08, 2.09, 2.12, 2.18 and 2.31 Å; nearest metal Ga at 3.21 Å", "moved_from_there_Å": 0.58, "s_electrons_gained_in_r²SCAN": 0.12, "in_the_perfect_film_in_r²SCAN": {"C_Q_MHz": 170, "η": 0.14}, "C_Q_MHz": {"r²SCAN": 214, "LAK": 218, "HSE06": 230}, "η": {"r²SCAN": 0.82, "LAK": 0.9, "HSE06": 0.86}}, {"nucleus": "⁷¹Ga of atom 47", "is": "a metal with a share of the trapped electrons", "neighbours": "O at 1.84, 1.87 and 1.88 Å; nearest metal In at 2.63 Å", "from_the_defect_Å": 5.1, "in_the_perfect_film": "O at 1.79, 1.82, 1.85 and 1.89 Å; nearest metal Zn at 2.78 Å", "moved_from_there_Å": 0.36, "s_electrons_gained_in_r²SCAN": 0.08, "in_the_perfect_film_in_r²SCAN": {"C_Q_MHz": -17.9, "η": 0.67}, "C_Q_MHz": {"r²SCAN": 7.0, "LAK": 8.2, "HSE06": 7.8}, "η": {"r²SCAN": 0.98, "LAK": 0.91, "HSE06": 0.9}}], "other_atoms_within_4_Å": {"columns": "the atom (and its neighbours), its distance from the defect in Å, C_Q in MHz in the perfect film in r²SCAN, the same here in r²SCAN, LAK and HSE06, and η here in r²SCAN", "rows": ["O 160 (InGaZn) 1.73 -4.27 -4.28 -4.08 -4.42 0.90", "Zn 61 (4 O) 2.28 23.4 -27.4 -27.5 -28.6 0.40", "Ga 41 (5 O) 2.33 18.6 -15.6 -15.7 -16.3 1.00", "O 74 (In2Ga2) 2.41 1.35 -2.62 -2.44 -2.79 0.67", "Ga 30 (5 O) 2.67 19.4 21.9 22.4 22.7 0.26", "O 142 (Ga2Zn, was InGaZn) 2.76 5.18 4.71 4.41 4.86 0.59", "O 114 (InGa2Zn) 2.78 -3.16 -1.94 -1.81 -2.01 0.65", "Ga 38 (4 O) 3.22 -26.2 -16.9 -17.0 -17.4 0.55", "O 87 (In2Ga) 3.28 6.48 6.07 5.58 6.33 0.51", "In 22 (6 O) 3.40 -187 243 239 257 0.76", "O 132 (In2Ga, was In2GaZn) 3.46 -1.95 4.54 4.26 4.75 0.24", "O 92 (In3Zn, was In3Ga) 3.47 -4.04 -2.09 -2.08 -2.26 0.98", "O 96 (In3Zn) 3.48 -2.98 -2.66 2.52 -2.81 0.95", "O 86 (InGa2Zn) 3.55 -3.03 3.28 3.14 3.34 0.95", "In 2 (5 O) 3.55 -288 251 249 267 0.77", "O 83 (In2GaZn) 3.61 -2.25 -2.42 -2.26 -2.62 0.64", "Zn 55 (6 O) 3.73 -18.8 -20.3 -20.8 -21.0 0.26", "In 4 (6 O) 3.87 191 218 214 228 0.06", "Zn 49 (4 O) 3.88 -25.7 43.9 44.7 44.1 0.57", "O 165 (In2Zn2) 3.95 -2.73 -1.98 -1.90 2.05 0.96", "O 76 (In3) 3.96 4.79 4.47 4.19 4.89 0.98"]}, "run_times": ["r²SCAN ground state, with core levels and field gradients, in VASP, 2 runs (168 to 169 atoms): 541 to 704 s each on 16 vCPUs (AMD EPYC).", "LAK ground state, with core levels and field gradients, in VASP (169 atoms): 728 s on 16 vCPUs (AMD EPYC).", "HSE06 ground state, with core levels and field gradients, in VASP (169 atoms): 2,713 s on 16 vCPUs (Intel Xeon)."]}